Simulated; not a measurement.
{"formula": "Sr8Au2N", "space_group": "C2/m", "property": "plasma frequency and Fermi velocity", "method": {"name": "r²SCAN+rVV10", "program": "The DFT code and BoltzTraP2 26.3.1", "known_error": "In our tests on 28 metals, its plasma frequencies missed the measured ones by 13% in the median and were mostly too high, most of all in the magnets Fe and FeSn, at 1.7 and 2.6 times the measured."}, "notes": ["BoltzTraP2 interpolated the bands from 7567 irreducible k-points. The sums over the Fermi surface are at 300 K, without spin–orbit coupling. The plasma frequency is Drude's, unscreened. All electrons are taken to have one mean free path λ, which isn't calculated. Correlations that make electrons heavier are left out.", "These are the figures of the magnetic order that is given, and can change much with that order."], "caution": "The crystal's structure or ground state is in some doubt; see the notes after the results.", "structure": {"cell": {"a": 14.392, "b": 7.476, "c": 7.945, "beta": 90.05}, "sites": [["Sr", "4i", 0.1843, 0, 0.096], ["Sr", "4i", 0.3028, 0, 0.5925], ["Sr", "8j", 0.034, 0.2343, 0.7732], ["Au", "4i", 0.1029, 0, 0.4612], ["N", "2a", 0, 0, 0]], "relaxed_in": "r²SCAN+rVV10", "starting_structure": "a calculated one from the Alexandria database"}, "values": {"plasma_frequency_eV": 1.56, "rms_fermi_velocity_1e5_m_per_s": 2.68, "resistivity_times_mean_free_path_1e-16_ohm_m2": 58.5, "lowest_plasma_frequency_eV": 1.36, "highest_plasma_frequency_eV": 1.76, "resistivity_times_mean_free_path_along_best_axis_1e-16_ohm_m2": 47.3, "resistivity_times_mean_free_path_along_worst_axis_1e-16_ohm_m2": 71.4, "spin_polarisation_of_current_percent": -4}, "ground_state": {"method": "r²SCAN+rVV10", "program": "dft", "energy_above_hull_meV_per_atom": 71, "magnetic_order": "ferromagnetic", "kind_of_order_is_decided_in_this_method": false}, "notes_on_the_results": {"notes": ["The plasma frequency is 1.76 eV along b, 1.54 at 29° from c and 1.36 along [101], with a root mean square of 1.56.", "The resistivity times λ is 47.3 × 10⁻¹⁶ Ω m² along b, 61.9 at 27° from c and 71.4 at 2° from [101], with a harmonic mean of 58.5.", "The mean plasma frequency is 1.08 eV for the majority spin and 1.13 eV for the minority spin, which add in squares. In these sums the two spins have 0.23 and 0.28 states per eV and atom, with root-mean-square velocities of 2.75 and 2.62 × 10⁵ m/s. With one relaxation time, the current's spin polarisation is 4%, in favour of the minority spin.", "The remaining notes are on the crystal's structure and ground state.", "The magnetic order is undecided, since no order with opposed spins was tried. DFT often gives a metal weak moments that the real one lacks, so this one's may not be real."]}, "run_times": {"this_property": ["r²SCAN+rVV10 single point with band energies, 24 runs (11 atoms, 240 k-points, spin-polarised): from 61 s (bands at 518 k-points) to 4.5 min (bands at 320 k-points) on 16 vCPUs, summing to 63 min.", "BoltzTraP2, band interpolation and Boltzmann transport, 5 runs (11 atoms, 14 bands): from 2 s (58 irreducible k-points) to 38 s (2,743 irreducible k-points) on 4 vCPUs (AMD EPYC), summing to 54 s.", "BoltzTraP2, band interpolation and Boltzmann transport (11 atoms, 14 bands, 7,567 irreducible k-points): 2.6 min on 32 vCPUs (AMD EPYC).", "Together these used 18 vCPU-hours."]}}